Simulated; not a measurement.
{"material": "A free film of anatase (I4₁/amd) TiO2 with (001) faces, 6 layers of cations thick, in a 2×2 cell, at its crystal's own lattice, with 3 × (O replaced by NH) on each face of the cell", "series": ["A free film of anatase (I4₁/amd) TiO2 with (001) faces, 6 layers of cations thick, in a 2×2 cell, at its crystal's own lattice, with both faces ended alike. What changes is the ending."], "method": "Plane-wave PAW DFT in VASP 6.6.1, with static nuclei and a 600 eV cutoff, on a neutral periodic film of Ti24O42N6H6 with 14 Å of vacuum and a dipole correction. It was cut from the crystal's r²SCAN+rVV10 structure (indexed on a cell of 3.775, 3.775 and 9.530 Å at 90.0°, 90.0° and 90.0°), with a face of 7.549 × 7.549 Å at 90.0°. Energies are on a 1×2 k-mesh that is shifted off Γ. Levels are on a 2×2 one with Γ, which can miss a band's edge, and so are HSE06's energies, as differences from r²SCAN+rVV10's. One-shot HSE06 is HSE06's energy and levels on r²SCAN+rVV10's orbitals, without self-consistency. There is no vibrational energy, substrate or electrode. The learned potential PET-MAD, with an electrostatic term of ours, relaxed 719 arrangements of a face on 1 cut of the crystal, with the inside held, and then 48 whole films. With its steps, r²SCAN+rVV10 relaxed 3 structures, and this is the lowest that keeps the phase. The others ended +0.08 and +0.08 eV from it. No larger cell was searched, and no other phase unless the film fell into it. Its cations were cut only as they can be in the face's smallest cell. Every atom was free, with no symmetry. The other functionals' values are single points on that structure and on its crystal's. By our own marks, a film keeps its phase if at most a twentieth of its middle layers' bonds break, as few are new, and as vectors they lie within 0.35 Å of the crystal's on average. A bond that moves by over 1.2 Å counts as broken.", "known_errors": ["We have no measured energy for this sort of ending.", "The crystals' ionisation energies in HSE06, one-shot or self-consistent, against 9 from photoemission on oxides and GaN: 7% off on average (our mark is 10%), and 3 are too large in size; the changes between them are 71% off (mark 50%), and 24 of 27 go the right way. This missed our marks.", "A search with twice the effort, from another seed, found a lower form, by over 0.02 J/m², in 3 of 34 films with an ending or moved ions that keep their phase. The largest gain was 0.09 J/m², or 8% of their mean surface energy.", "The records give the forms so found, but a film with no such start may have missed as much.", "With hydrogen on the faces, the levels depend on which of several nearly tied arrangements is lowest. In 33 of our first 94 watered films with several forms, those within 0.1 eV of each other differed by over 0.5 eV in the vacuum's step, and by up to 1.9 eV, or 30% of an ionisation energy.", "In PBEsol, Quantum ESPRESSO's energies for each area differ from VASP's by 1.1% on average, in 82 of our bare films.", "On average over the 83 of our bare TiO2 films that had both, one-shot HSE06 differs from self-consistent HSE06 by 1.2% in the energy for each area, -0.04 eV (-0.4%) in the ionisation energy and +0.40 eV (+10.1%) in the gap.", "All these functionals put the anatase, brookite and α-PbO₂-type crystals under rutile, but calorimetry has the first two 27 and 7 meV per cation over it (Ranade et al., 2002), so comparisons of TiO2's phases are biased against rutile."], "thickness_at_the_crystal's_density_nm": 1.43, "r²SCAN+rVV10_phase": "Of the 72 bonds that its middle has as cut, it has broken 0, and it has made 0 new. As vectors they lie 0.04 Å from the crystal's. The coordination there is 6.0. So it keeps its phase.", "energies": {"about": "The film's energy over that of its crystal and the gases, for the area of its two faces, so it's their mean. The cell takes up 6 NH3 and gives off 6 H2O, as free molecules at 0 K.", "surface_energy_J_per_m2": {"r²SCAN+rVV10": 2.04, "r²SCAN": 1.886, "PBEsol": 1.733, "LDA": 1.932, "one-shot HSE06": 1.749, "spread_as_percent_of_the_main_value": 15}, "the_compound's_usual_phase": "rutile (P4₂/mnm)", "the_film's_energy_over_that_phase's_crystal_and_the_gases_meV_per_cation": {"r²SCAN+rVV10": 600.4, "r²SCAN": 516.7, "PBEsol": 450.3, "LDA": 536.9, "one-shot HSE06": 428.1}, "its_own_crystal's_part_of_that_meV_per_cation": {"r²SCAN+rVV10": -4.3, "r²SCAN": -42.5, "PBEsol": -63.4, "LDA": -35.8, "one-shot HSE06": -90.5}, "coverage": "5.26 × (O replaced by NH) per nm²", "energy_of_the_change_from_the_bare_film_eV": {"for": "each (O replaced by NH)", "r²SCAN+rVV10": 0.807, "r²SCAN": 0.841, "PBEsol": 0.751, "LDA": 0.716, "one-shot HSE06": 0.788, "methods_agree_on_the_sign": "yes"}}, "r²SCAN+rVV10_stress": {"about": "The film's stress beyond its crystal's, as the mean of its two faces. It's positive where a face would shrink, and x is along the cell's first axis.", "surface_stress_N_per_m": {"xx": -1.69, "yy": 5.96, "xy": -0.06}}, "levels_eV": {"the_top's_vacuum_over_the_bottom's": {"r²SCAN+rVV10": 0.0, "r²SCAN": 0.0, "PBEsol": 0.0, "LDA": 0.0}, "about_the_edges": "Against the vacuum beside each face. The film's own edges are its last filled and first empty levels, wherever in the film they lie. The crystal's edges are those of the bulk, placed by the mean potential at the middle layers' cations, so they leave out surface states and confinement.", "the_film's_own_edges": {"r²SCAN+rVV10": {"top": {"ionisation_energy": 5.51, "electron_affinity": 4.17}, "bottom": {"ionisation_energy": 5.52, "electron_affinity": 4.17}, "gap": 1.34}, "one-shot HSE06": {"top": {"ionisation_energy": 6.01, "electron_affinity": 3.35}, "bottom": {"ionisation_energy": 6.01, "electron_affinity": 3.35}, "gap": 2.66}}, "the_crystal's_edges": {"r²SCAN+rVV10": {"top": {"ionisation_energy": 6.8, "electron_affinity": 4.25}, "bottom": {"ionisation_energy": 6.8, "electron_affinity": 4.25}, "gap": 2.55}, "one-shot HSE06": {"top": {"ionisation_energy": 7.49, "electron_affinity": 3.43}, "bottom": {"ionisation_energy": 7.49, "electron_affinity": 3.44}, "gap": 4.06}}, "change_in_the_crystal's_ionisation_energy_from_the_bare_film_as_the_faces'_mean": {"r²SCAN+rVV10": -0.42, "one-shot HSE06": -0.42, "methods_agree_on_the_sign": "yes"}}, "r²SCAN+rVV10_structure": {"about": "Coordinations are Hoppe's effective ones, with their weighted bond lengths. An anion's charge is Bader's, with its hydrogens'. A face's anions are those down to 1.2 Å under its outer layer of cations.", "space_group_within_0.05_A": "P1", "its_cut_leaves_two_like_faces": true, "the_crystal": {"coordination": 6.0, "bond_A": 1.945, "bader_charge_e": 2.36, "anions": ["16 O on 3 cations at 1.95 Å, -1.18 e"]}, "layers_of_cations_from_the_top": {"coordination": [4.6, 5.9, 6.0, 6.0, 5.9, 4.6], "bond_A": [1.916, 1.951, 1.945, 1.945, 1.951, 1.916], "bader_charge_e": [2.24, 2.33, 2.36, 2.36, 2.33, 2.24]}, "spacings_between_them_A": [2.304, 2.38, 2.387, 2.378, 2.304], "their_changes_from_the_crystal's_percent": [-3.3, -0.1, 0.2, -0.2, -3.3], "each_face's_anions_and_any_foreign_ones_inside": {"top": ["1 NH on 2 cations at 2.06 Å, -1.03 e", "1 NH2 on 2 cations at 2.22 Å, -0.57 e", "2 O on 2 cations at 1.89 Å, -1.16 e", "4 O on 3 cations at 1.95 Å, -1.21 e"], "bottom": ["1 NH on 2 cations at 2.06 Å, -1.03 e", "1 NH2 on 2 cations at 2.22 Å, -0.57 e", "2 O on 2 cations at 1.89 Å, -1.16 e", "4 O on 3 cations at 1.95 Å, -1.21 e"], "inside": ["2 N on 3 cations at 1.88 Å, -1.32 e"]}, "cell_A": [[7.549, 0.0, 0.0], [0.0, 7.549, 0.0], [0.0, 0.0, 28.7]], "fractional_positions": {"H": "0.1496 0.2497 0.7562; 0.3679 0.2488 0.7544; 0.8959 0.7609 0.7418; 0.6453 0.2610 0.2580; 0.1175 0.7488 0.2455; 0.8991 0.7496 0.2438", "N": "0.2562 0.2465 0.7342; 0.7692 0.7616 0.7283; 0.2504 0.5148 0.6390; 0.0005 0.0154 0.3609; 0.5188 0.2618 0.2716; 0.0058 0.7465 0.2657", "O": "0.7481 0.2514 0.7285; 0.2400 0.7612 0.7249; 0.5002 0.5051 0.6973; 0.0017 0.4914 0.6971; 0.4988 0.0056 0.6932; 0.0033 0.0218 0.6926; 0.7500 0.4852 0.6420; 0.7498 0.0059 0.6387; 0.2505 0.9836 0.6369; 0.9858 0.7507 0.6108; 0.4950 0.2492 0.6107; 0.5153 0.7504 0.6103; 0.0055 0.2496 0.6100; 0.5017 0.4999 0.5559; 0.9981 0.5001 0.5558; 0.0008 0.0004 0.5552; 0.4991 0.0002 0.5552; 0.2501 0.7495 0.5280; 0.7501 0.2486 0.5274; 0.2499 0.2508 0.5272; 0.7500 0.7517 0.5272; 0.5001 0.2517 0.4728; 0.0002 0.7512 0.4727; 0.4999 0.7487 0.4723; 0.9999 0.2495 0.4717; 0.2491 0.5003 0.4447; 0.7507 0.5004 0.4446; 0.2519 0.9999 0.4441; 0.7479 0.0003 0.4439; 0.7561 0.7497 0.3896; 0.2656 0.2506 0.3895; 0.2446 0.7494 0.3895; 0.7355 0.2508 0.3891; 0.0005 0.4835 0.3631; 0.4998 0.5064 0.3612; 0.4998 0.9853 0.3579; 0.7533 0.5213 0.3072; 0.2488 0.5062 0.3068; 0.7517 0.9919 0.3027; 0.2501 0.0046 0.3025; 0.9905 0.2614 0.2749; 0.4984 0.7515 0.2714", "Ti": "0.7484 0.4864 0.7071; 0.7475 0.0062 0.7063; 0.2492 0.5217 0.7030; 0.2482 0.9839 0.7024; 0.0033 0.4997 0.6256; 0.4971 0.5012 0.6254; 0.9969 0.0015 0.6235; 0.5036 0.0003 0.6232; 0.9991 0.7487 0.5420; 0.4999 0.2519 0.5415; 0.5010 0.7482 0.5415; 0.0002 0.2519 0.5411; 0.2493 0.7518 0.4587; 0.7507 0.7522 0.4584; 0.2507 0.2484 0.4583; 0.7491 0.2486 0.4580; 0.2536 0.5006 0.3767; 0.7469 0.5012 0.3764; 0.2470 0.0010 0.3746; 0.7533 0.9999 0.3742; 0.9983 0.4839 0.2975; 0.9993 0.0220 0.2968; 0.4974 0.5065 0.2937; 0.4983 0.9866 0.2927"}}, "run_times": ["a crystal's r²SCAN+rVV10 relaxation in VASP, with steps from PET-MAD, 2 runs (6 atoms): 218 to 370 s each on 8 vCPUs (AMD EPYC, Intel Xeon).", "a search of the faces with the learned potential PET-MAD, 5 runs (18 to 78 atoms): 114 to 742 s each on 16 vCPUs (AMD EPYC, Intel Xeon).", "a film's r²SCAN+rVV10 relaxation in VASP, with steps from PET-MAD (18 atoms): 314 s on 8 vCPUs (AMD EPYC).", "a film's r²SCAN+rVV10 relaxation in VASP, with steps from PET-MAD, 3 runs (78 atoms): 1,122 to 1,325 s each on 16 vCPUs (AMD EPYC).", "relaxations with the learned potential PET-MAD (78 atoms): 38 s on 8 vCPUs (Intel Xeon).", "a film's single points in VASP, in r²SCAN+rVV10, r²SCAN, PBEsol and the LDA, with Bader's charges by critic2 (78 atoms): 3,251 s on 16 vCPUs (AMD EPYC).", "a film's one-shot HSE06 single point in VASP, after one in r²SCAN+rVV10 (78 atoms): 2,412 s on 32 vCPUs (AMD EPYC).", "a crystal's single points in VASP, in r²SCAN+rVV10, r²SCAN, PBEsol and the LDA, with Bader's charges by critic2, 4 runs (6 to 24 atoms): 78 to 479 s each on 8 vCPUs (AMD EPYC).", "a crystal's one-shot HSE06 single point in VASP, after one in r²SCAN+rVV10 (24 atoms): 343 s on 16 vCPUs (AMD EPYC).", "a crystal's one-shot HSE06 single point in VASP, after one in r²SCAN+rVV10, 3 runs (6 atoms): 133 to 351 s each on 8 vCPUs (AMD EPYC).", "a film's single points in VASP, in r²SCAN+rVV10, r²SCAN, PBEsol and the LDA, with Bader's charges by critic2 (18 atoms): 399 s on 8 vCPUs (AMD EPYC).", "a film's one-shot HSE06 single point in VASP, after one in r²SCAN+rVV10 (18 atoms): 326 s on 16 vCPUs (AMD EPYC).", "a film's HSE06 single point in VASP, after one in r²SCAN+rVV10 (18 atoms): 4,119 s on 32 vCPUs (AMD EPYC).", "a crystal's HSE06 single point in VASP, after one in r²SCAN+rVV10 (6 atoms): 1,873 s on 16 vCPUs (AMD EPYC).", "a molecule's r²SCAN+rVV10 relaxation in VASP, and its single points in the other functionals, 2 runs (3 to 4 atoms): 344 to 457 s each on 16 vCPUs (AMD EPYC, Intel Xeon)."]}